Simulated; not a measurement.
{"formula": "OsGe2", "space_group": "C2/m", "property": "relaxed structure and ground state", "method": {"name": "vdW-DF2", "program": "VASP 6.6.1", "in_general": "The crystal is relaxed with density functional theory in VASP, a plane-wave PAW code, using vdW-DF2, a nonlocal van der Waals functional, with spin. DFT starts from a learned potential's guess (PET-MAD or PET-OMat) where that lies near the starting structure, and from the starting structure too where the guess goes far. A few collinear magnetic orders are tried wherever a moment survives, and the relaxation keeps the starting symmetry unless such an order lowers it. All this is at 0 K, for perfectly ordered crystals, without zero-point energy, spin–orbit coupling or a Hubbard U. VASP gives the energies, forces and stresses, and our own optimiser moves the atoms and the cell, with the stress corrected for the finite cutoff."}, "structure": {"cell": {"a": 9.369, "b": 3.276, "c": 8.005, "beta": 119.31}, "sites": [["Os", "4i", 0.1545, 0, 0.2023], ["Ge", "4i", 0.1466, 0, 0.5356], ["Ge", "4i", 0.4013, 0, 0.1086]], "relaxed_in": "vdW-DF2", "starting_structure": "a calculated one from the Materials Project", "before_relaxation": {"space_group": "C2/m", "cell": {"a": 9.001, "b": 3.114, "c": 7.716, "beta": 119.21}, "sites": [["Os", "4i", 0.1547, 0, 0.2014], ["Ge", "4i", 0.1439, 0, 0.532], ["Ge", "4i", 0.3987, 0, 0.1086]]}}, "values": {"volume_Å3_per_atom": 17.85, "density_g_per_cm3": 10.4, "formation_energy_eV_per_atom": 0.138, "band_gap_eV": 0.0, "magnetic_order": "none"}, "notes_on_the_results": {"notes": ["Relaxed OsGe₂: space group C2/m, 6 atoms in the primitive cell, 17.85 Å³ per atom, 10.40 g/cm³", "Neighbours: Os has 8 Ge at 2.59 to 2.81 Å and 1 Os at 3.11 Å. Ge1 has 3 Ge (1 at 2.52 and 2 at 2.80 Å) and 3 Os (2 at 2.59 and 1 at 2.71 Å). Ge2 has 5 Os (2 at 2.67, 1 at 2.76 and 2 at 2.81 Å) and 3 Ge (2 at 2.99 and 1 at 3.10 Å).", "Formation energy: 0.138 eV per atom, from hcp Os (space group P6_3/mmc) and Ge (space group Fd-3m).", "Magnetism: no moments. No lower state came from starting with parallel spins.", "Band gap (vdW-DF2): none, as the valence and conduction bands overlap, by at least 0.16 eV. The density of states at the Fermi level, averaged over about 0.1 eV, is 0.14 per eV per atom."]}, "run_times": {"this_calculation": ["VASP, vdW-DF2 single point, 4 runs (6 atoms): from 35 s (48 k-points, spin-polarised, light settings) to 2.4 min (432 k-points) on 16 vCPUs, summing to 5.5 min.", "The learned potential PET-OMat, finite-difference Hessian to precondition DFT's relaxation, 2 runs (6 atoms): 9 s each on 4 vCPUs (AMD EPYC).", "VASP, vdW-DF2 relaxation, 2 runs (6 atoms): 2.1 min (108 k-points, 5 steps) and 3.0 min (200 k-points, 3 steps) on 16 vCPUs.", "VASP, vdW-DF2 single point with band energies (6 atoms, 432 k-points, bands at 1,361 k-points): 7.6 min on 16 vCPUs (AMD EPYC).", "Together these used 4.9 vCPU-hours."]}}